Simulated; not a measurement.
{"formula": "C2H2F5N3S", "space_group": "P2_1/c", "property": "refractive index and optical absorption", "method": {"name": "r²SCAN+rVV10 by independent particles, moved to HSE06's gap, without excitons, local fields, phonons or spin–orbit coupling", "program": "dft", "known_error": "In our tests on three crystals of molecules or rare-gas atoms the refractive index was 6 to 9% too high, partly because their relaxed cells are denser than the measured ones."}, "notes": ["The onsets rest on HSE06's gap, which is too narrow in such crystals, and leave out excitons, which lower a real edge and so take back much of that error, or reverse it. In our two tests, that gap lay 0.3 and 0.4 eV above the measured edge of absorption.", "The remaining notes are on the crystal's structure and ground state.", "In a crystal of molecules, the gap in r²SCAN+rVV10 was typically 35 to 45% narrower than by G₀W₀ in our tests."], "values": {"refractive_index_at_long_wavelengths": 1.59, "electronic_permittivity": 2.52, "refractive_index_at_589_nm": 1.6, "refractive_index_at_589_nm_by_polarisation": {"at 40° from a": 1.56, "along b": 1.59, "at 17° from c": 1.66}, "birefringence_at_long_wavelengths": 0.1, "birefringence_at_589_nm": 0.106, "abbe_number": 49, "onset_of_direct_absorption_at_1_per_μm_eV": 6.33, "onset_above_band_gap_eV": 0.35, "onset_of_direct_absorption_at_10_per_μm_eV": 6.69, "direct_absorption_at_589_nm_per_μm": 0, "efficiency_of_an_ideal_solar_cell_0.5_μm_thick_by_direct_absorption_percent": 0.0}, "structure": {"cell": {"a": 10.273, "b": 6.05, "c": 9.976, "beta": 113.81}, "sites": [["C", "4e", 0.2076, 0.1263, 0.0401], ["C", "4e", 0.2114, 0.0537, 0.1721], ["H", "4e", 0.0742, 0.1171, 0.4114], ["H", "4e", 0.264, 0.0799, 0.9742], ["N", "4e", 0.0553, 0.1876, 0.6036], ["N", "4e", 0.1088, 0.2146, 0.5028], ["N", "4e", 0.1178, 0.1696, 0.2079], ["S", "4e", 0.3176, 0.6574, 0.788], ["F", "4e", 0.1839, 0.743, 0.3114], ["F", "4e", 0.2867, 0.6784, 0.1533], ["F", "4e", 0.3539, 0.5056, 0.9294], ["F", "4e", 0.4125, 0.6524, 0.3943], ["F", "4e", 0.457, 0.5725, 0.771]], "relaxed_in": "r²SCAN+rVV10", "starting_structure": "a measured one from the Crystallography Open Database"}, "ground_state": {"method": "r²SCAN+rVV10", "program": "dft", "energy_above_hull_meV_per_atom": 364, "magnetic_order": "none"}, "notes_on_the_results": {"notes": ["Every transition is moved up by 1.03 eV, which makes the least direct gap 5.98 eV, as in HSE06. That is also its band gap.", "The transition across r²SCAN+rVV10's least direct gap, at Γ, is forbidden or nearly so: its Kane energy 2|p|²/m is under 0.01 eV. The first transition at that point whose mean Kane energy is 1 eV or more lies 0.77 eV higher.", "Direct absorption that is under 1 per μm, but can still matter in a thick piece, begins at the least direct gap of 5.98 eV.", "Some polarisation reaches 1 per μm at 6.20 eV, and at 6.36 eV all of them do, a spread of 0.16 eV. The first polarisation lies at 12° from a and the last at 34° from c, 88° apart.", "Up to 13 eV, the mean ε₂, smoothed by 0.1 eV, has 6 peaks, of which the lowest in energy and the most prominent are 4.7 at 6.8 eV, 3.7 at 7.8 eV, 2.2 at 8.5 eV and 1.3 at 11.4 eV."]}, "run_times": {"this_property": ["HSE06 single point with band energies (52 atoms, 12 k-points, bands at 6 k-points): 18 s on 16 vCPUs (AMD EPYC).", "r²SCAN+rVV10 single point with independent-particle optics (52 atoms, 32 k-points, 16-point k-mesh for the optics, 265 bands, k·p interpolation between the k-points): 89 s on 16 vCPUs (Intel Xeon).", "r²SCAN+rVV10 single point with independent-particle optics (52 atoms, 32 k-points, 1 k-point for the optics, 88 empty bands): 40 s on 16 vCPUs (Intel Xeon).", "Together these used 39 vCPU-minutes."]}}